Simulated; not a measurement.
{"formula": "Na2Sr(CO3)2", "space_group": "R-3", "property": "electric field gradients and quadrupole couplings", "method": {"name": "r²SCAN", "program": "dft", "known_error": "In our tests on 74 crystals, 83 quadrupole couplings of various elements lay typically 10% from the measured ones, and within 25% four times in five, though small ones can be far off."}, "notes": ["The gradients are for atoms at rest. Vzz is the tensor's principal value of largest size. A coupling is the size of eQVzz/h, for the isotope's tabulated quadrupole moment Q (Stone, IAEA, INDC(NDS)-0833, 2021).", "The remaining notes are on the crystal's structure and ground state.", "The gap in r²SCAN is typically 20 to 30% too narrow, by our tests."], "caution": "Some of these results are doubtful; see the notes after them.", "structure": {"cell": {"a": 5.106, "c": 18.775}, "sites": [["Na", "6c", 0, 0, 0.1847], ["Sr", "3a", 0, 0, 0], ["C", "6c", 0, 0, 0.4232], ["O", "18f", 0.0327, 0.2673, 0.5768]], "relaxed_in": "r²SCAN", "starting_structure": "a calculated one, made by putting other elements into a structure from the Materials Project or the Crystallography Open Database and relaxing it with the learned potential PET-OMat"}, "values": {"sites": {"Na": {"Vzz_1e21_V_per_m2": -0.07, "asymmetry": 0.0, "Vzz_axis": "along c", "isotope": "23Na", "quadrupole_coupling_size_MHz": 0.177, "highest_NQR_line_MHz": 0.088}, "Sr": {"Vzz_1e21_V_per_m2": -8.26, "asymmetry": 0.0, "isotope": "87Sr", "quadrupole_coupling_size_MHz": 60.9, "highest_NQR_line_MHz": 10.2}, "C": {"Vzz_1e21_V_per_m2": 3.19, "asymmetry": 0.0}, "O": {"Vzz_1e21_V_per_m2": 12.3, "asymmetry": 1.0, "isotope": "17O", "quadrupole_coupling_size_MHz": 7.63, "highest_NQR_line_MHz": 2.02}}}, "ground_state": {"method": "r²SCAN", "program": "dft", "energy_above_hull_meV_per_atom": 37, "magnetic_order": "none"}, "notes_on_the_results": {"notes": ["Where the asymmetry is near 1, Vzz's sign and axis say little."]}, "run_times": {"this_property": ["r²SCAN single point with electric field gradients (11 atoms, 320 k-points): 12 s on 4 vCPUs (Intel Xeon)."]}}